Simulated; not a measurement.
{"formula": "La3BiO", "space_group": "Pm-3m", "property": "Bader charges", "method": {"name": "r²SCAN+rVV10, with Bader's analysis of the density", "program": "our DFT code", "known_error": "In our tests on over 100 crystals, our DFT code's and VASP's mean charges of an element differed by 0.01 e in the median, and by about 0.3 e at most, in perchlorates, where our DFT code's match a calculation with all the electrons."}, "notes": ["A Bader charge is not an oxidation state: in a salt it's usually smaller, and in an alloy it also counts how the atoms share the space.", "Our own script averages the atoms' charges, and gives any maximum of the density on a bond between two like atoms of a non-metal or metalloid to those atoms.", "Electrons between the atoms, as in an electride, count as an atom's unless the density has a maximum there.", "The values leave out spin–orbit coupling."], "structure": {"cell": {"a": 5.046}, "sites": [["La", "3c", 0, 0.5, 0.5], ["Bi", "1a", 0, 0, 0], ["O", "1b", 0.5, 0.5, 0.5]], "relaxed_in": "r²SCAN+rVV10", "starting_structure": "a calculated one from the Alexandria database"}, "values": {"mean_charges_e": {"La": 1.08, "Bi": -1.76, "O": -1.48}, "mean_basin_volumes_Å3": {"La": 24.8, "Bi": 42.0, "O": 12.0}}, "ground_state": {"method": "r²SCAN+rVV10", "program": "our DFT code", "energy_above_hull_meV_per_atom": 98, "magnetic_order": "none"}, "repeats": [{"of": "Bader's analysis", "report": ["The program critic2 divided VASP's r²SCAN+rVV10 density of our DFT code's structure among the atoms by Bader's method.", "Bader charges, in e, as each element's mean: La +1.07, Bi −1.75 and O −1.48."]}], "run_times": {"this_property": ["Our DFT code, r²SCAN+rVV10 single point with Bader charges (5 atoms, 686 k-points): 11 s on 4 vCPUs (AMD EPYC)."]}}